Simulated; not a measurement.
{"material": "amorphous SiO₂/largely crystalline HfO₂ with an oxide layer of 50% Mo and 50% Tm", "family": "dipole layers between amorphous silica and largely crystalline hafnia", "design": {"dopant": "Mo", "codopant": "Tm", "share": 50}, "added_cations_1e14_per_cm2": {"Mo": 3.63, "Tm": 3.63}, "method": "Learned potentials made this structure. NEP89 quenched the two films, and PET-MAD relaxed them, and then, with every mass set to 25 u, melted the middle of the stack at 5000 K, held it at 3200 K for 4.5 ps, cooled it to 1400 K in 9 ps and then to 100 K, and relaxed it. r²SCAN in our DFT code at 500 eV (PAW, Γ point, dipole correction) then relaxed it for up to 12 steps, towards 0.12 eV/Å. Atoms tagged 0 stayed where the potentials put them, and those tagged 2 moved as one body. The undoped stacks' and crystalline oxides' values were calculated beforehand in our DFT code, with the same PAW files. A threshold shift is the vacuum step of a blank, which is the same stack with a layer of HfO₂, less this stack's. The learned potential is poor for open 4f shells, so it melted Lu in place of Tm, and only the DFT relaxation tells the two apart. There Tm is trivalent, with its 4f electrons held in the core, so their levels are left out of the gap.", "check_against_measurements": "This method missed its check: for six elements, differences between mean shifts were 0.32 V off, where 0.25 was allowed and predicting no change gives 0.44. That supports a large change's direction, and not its size. The other quantities are unchecked. No measured shift was compared for Mo. No measured shift was compared for Tm.", "limits": "There is no silicon channel, gate metal or fixed charge, and the layer was put at the interface by hand. The potentials have no explicit long-range electrostatics. PET-MAD's energies favour large dipoles more than r²SCAN's do, so it probably exaggerates differences between layers. The slab's free faces can set its gap. The melt's height is fixed by an assumed volume for each oxide, which the added thickness mostly repeats.", "note": "This is one small glass. Its step scatters from glass to glass by 0.6 to 1.2 V, depending on the layer, so only the mean of many is a prediction. A state's shares are as our DFT code divides it among the atoms, and another division would give other shares.", "caution": "Some of these results are doubtful; see the notes after them.", "zero_of_the_shifts": "The blank only adds HfO₂ to HfO₂, which should shift nothing, yet its vacuum step lies 0.26 ± 0.05 V from that of the stack with no layer, for an unknown cause. So the zero of these shifts is unsure by about that much, and those from the blank were mostly more negative than the measured ones. This layer's mean shift is negative from the blank and positive from the stack with no layer, so the calculation doesn't show which way it moves a threshold.", "threshold_shift_of_all_cells_V": {"mean": -0.023, "standard_error": 0.073, "cells": 126, "mean_from_the_stack_with_no_layer": 0.239}, "r2SCAN": {"vacuum_step_hafnia_less_silica_eV": -2.462, "slab_gap_eV": 2.047, "highest_filled_state_shares": {"O": 0.95, "Si": 0.03, "Hf": 0.0, "Tm": 0.01, "Mo": 0.0}, "lowest_empty_state_shares": {"O": 0.36, "Si": 0.0, "Hf": 0.08, "Tm": 0.01, "Mo": 0.54}, "threshold_shift_V": 0.937, "largest_force_left_eV_per_angstrom": 0.449, "dopants": {"Mo": {"effective_coordination_number": 4.03, "oxygen_bond_angstrom": 1.783, "share_of_its_oxygens_on_Si": 0.06, "share_of_its_oxygens_on_Hf": 0.47}, "Tm": {"effective_coordination_number": 5.11, "oxygen_bond_angstrom": 2.226, "share_of_its_oxygens_on_Si": 0.11, "share_of_its_oxygens_on_Hf": 0.53}}, "Si_O_Si_bridges": 46, "oxygens_on_one_Si": 4, "O_O_bonds": 0}, "structure_from_the_learned_potentials": {"cell_angstrom": [10.5, 10.5, 30.0], "elements": "O Si Si O O O Si O O O O Si O Si Si O Si Si O O O Si Si O O O O O O O O O Si O O O Si Si O O O Si O O O O Si O Si O Si O O O O Si O O Si Si O O Si Si O O Si O Si O O O Hf O O Hf O O Hf O O O Hf Hf Hf O O Hf O O Hf O O Hf O O O Hf O O O O O O Hf Hf O O O O O O O O O O O Hf Hf O O O O O O Hf Hf O O Hf O O Hf Hf Hf O O O O Hf O Hf Hf Hf O O O O O O Tm Mo O Mo O Tm O O Tm O Mo Mo O O O O Tm O O O", "tags": "11011110011110101111101110110111100101000000001100000110011111001001000012212211222112212211122211111112211121121222122111212212221122222111122111111111111111111111111111", "positions_angstrom": [[1.022, 2.286, 9.709], [1.854, 8.167, 9.407], [0.545, 3.571, 8.848], [9.84, 2.028, 11.922], [0.123, 4.755, 9.95], [1.281, 5.901, 13.77], [6.054, 10.382, 12.19], [4.433, 6.752, 5.261], [5.133, 9.379, 5.757], [9.41, 9.642, 10.776], [4.821, 5.433, 9.471], [9.659, 5.798, 10.789], [5.114, 0.623, 13.319], [8.955, 9.348, 6.898], [4.01, 10.426, 14.297], [5.259, 4.156, 5.317], [10.26, 8.403, 11.366], [5.448, 7.456, 11.516], [0.805, 9.008, 12.43], [5.438, 0.231, 10.69], [8.843, 4.795, 11.75], [8.358, 6.497, 8.151], [2.154, 9.776, 11.964], [4.931, 6.667, 14.954], [1.603, 3.478, 11.831], [4.256, 7.725, 7.698], [8.736, 6.535, 9.69], [9.735, 6.999, 11.948], [6.817, 6.023, 8.075], [6.16, 8.754, 12.337], [6.479, 6.054, 11.683], [4.04, 7.031, 12.072], [5.735, 9.772, 9.388], [9.848, 2.943, 7.874], [9.446, 10.3, 8.112], [3.192, 9.514, 13.188], [4.066, 5.213, 5.695], [0.858, 2.083, 11.325], [5.896, 3.523, 7.727], [5.955, 1.586, 5.802], [10.474, 4.151, 5.584], [6.244, 3.152, 6.181], [1.408, 8.662, 7.935], [2.59, 8.597, 5.694], [10.284, 9.016, 5.972], [8.441, 7.936, 7.471], [7.263, 4.617, 11.471], [8.304, 1.401, 10.031], [6.064, 0.06, 6.415], [7.864, 3.404, 5.995], [1.165, 8.214, 6.402], [2.559, 4.74, 5.247], [1.379, 4.453, 7.751], [7.323, 9.569, 9.264], [1.783, 0.862, 11.824], [1.242, 4.994, 6.199], [0.971, 6.608, 6.23], [2.585, 6.734, 9.324], [8.215, 1.833, 11.622], [8.664, 10.396, 9.537], [5.325, 8.239, 9.969], [7.077, 4.166, 9.923], [9.262, 3.897, 6.659], [3.867, 6.323, 8.488], [2.52, 9.269, 10.428], [5.434, 0.229, 7.915], [4.122, 8.143, 6.1], [0.468, 7.752, 10.068], [6.134, 4.733, 8.789], [9.126, 5.378, 7.301], [7.634, 10.082, 6.258], [3.843, 5.244, 7.294], [6.469, 9.939, 16.758], [5.553, 7.572, 22.936], [5.552, 10.296, 22.742], [0.452, 2.095, 18.999], [9.053, 7.572, 22.934], [7.305, 5.086, 24.697], [0.377, 7.483, 19.529], [7.06, 5.382, 16.293], [9.055, 10.295, 22.743], [0.302, 2.645, 24.747], [9.053, 3.793, 24.324], [7.062, 7.533, 19.223], [10.444, 5.115, 17.32], [3.802, 5.086, 24.697], [9.051, 2.321, 22.934], [9.036, 5.102, 20.563], [3.802, 7.894, 24.749], [7.302, 2.644, 24.753], [9.003, 10.356, 20.646], [2.092, 0.402, 18.912], [7.207, 0.961, 21.121], [9.054, 9.042, 24.326], [0.304, 7.894, 24.749], [0.304, 10.337, 24.7], [7.534, 0.552, 12.37], [3.667, 1.912, 19.125], [5.842, 5.89, 18.881], [0.022, 9.071, 20.783], [7.287, 6.252, 21.025], [8.926, 1.273, 19.167], [0.124, 6.242, 21.104], [0.302, 5.087, 24.697], [2.054, 3.792, 24.324], [5.652, 10.008, 20.639], [3.945, 2.054, 17.266], [6.751, 3.266, 17.746], [7.303, 10.335, 24.7], [9.99, 3.954, 19.048], [5.922, 7.889, 17.316], [9.055, 5.046, 22.74], [5.154, 3.002, 19.993], [2.054, 10.295, 22.742], [5.554, 5.046, 22.741], [5.554, 2.321, 22.937], [9.204, 3.73, 16.273], [5.554, 3.793, 24.324], [7.302, 6.457, 23.224], [10.477, 9.487, 15.539], [5.156, 8.343, 19.763], [8.986, 6.51, 19.015], [2.054, 2.321, 22.935], [0.046, 8.906, 17.992], [3.803, 2.645, 24.75], [3.803, 1.206, 23.225], [5.617, 4.884, 20.633], [7.304, 7.894, 24.751], [2.052, 5.046, 22.741], [2.053, 9.042, 24.325], [5.888, 0.469, 18.803], [7.544, 1.12, 16.324], [0.302, 6.456, 23.223], [5.554, 9.043, 24.326], [0.302, 1.206, 23.224], [2.053, 7.573, 22.933], [3.803, 10.336, 24.701], [2.268, 8.254, 19.906], [3.984, 5.976, 20.904], [1.891, 10.024, 20.694], [0.36, 1.064, 20.965], [7.302, 1.207, 23.226], [3.802, 6.457, 23.223], [7.076, 2.186, 19.398], [2.8, 0.664, 15.124], [7.549, 3.716, 20.583], [7.216, 3.057, 12.076], [3.202, 4.014, 14.33], [4.016, 5.544, 17.094], [0.808, 1.687, 17.125], [3.572, 6.852, 18.973], [1.648, 4.198, 13.51], [7.506, 8.974, 20.624], [5.596, 6.26, 16.503], [4.95, 9.825, 15.519], [2.392, 2.638, 16.012], [2.655, 8.082, 16.704], [1.495, 4.716, 16.28], [1.757, 9.974, 16.795], [2.137, 3.069, 19.359], [9.357, 8.566, 16.508], [7.576, 2.957, 16.164], [6.668, 3.288, 14.792], [9.726, 6.827, 16.326], [1.334, 6.152, 18.452], [3.815, 0.522, 20.92], [2.723, 6.446, 15.443], [7.838, 8.946, 15.585], [0.698, 3.055, 14.372], [8.03, 9.017, 18.017]]}, "structure_after_r2SCAN": {"cell_angstrom": [10.5, 10.5, 30.0], "elements": "O Si Si O O O Si O O O O Si O Si Si O Si Si O O O Si Si O O O O O O O O O Si O O O Si Si O O O Si O O O O Si O Si O Si O O O O Si O O Si Si O O Si Si O O Si O Si O O O Hf O O Hf O O Hf O O O Hf Hf Hf O O Hf O O Hf O O Hf O O O Hf O O O O O O Hf Hf O O O O O O O O O O O Hf Hf O O O O O O Hf Hf O O Hf O O Hf Hf Hf O O O O Hf O Hf Hf Hf O O O O O O Tm Mo O Mo O Tm O O Tm O Mo Mo O O O O Tm O O O", "tags": "11011110011110101111101110110111100101000000001100000110011111001001000012212211222112212211122211111112211121121222122111212212221122222111122111111111111111111111111111", "positions_angstrom": [[1.033, 2.263, 9.658], [1.884, 8.188, 9.401], [0.545, 3.571, 8.848], [9.929, 2.127, 11.89], [0.12, 4.76, 9.961], [1.541, 6.066, 13.244], [6.165, 10.474, 12.115], [4.433, 6.752, 5.261], [5.133, 9.379, 5.757], [9.499, 9.701, 10.778], [4.821, 5.436, 9.475], [9.682, 5.85, 10.791], [5.209, 0.78, 13.157], [8.955, 9.348, 6.898], [4.18, 10.611, 14.205], [5.259, 4.156, 5.317], [10.322, 8.449, 11.38], [5.526, 7.535, 11.564], [0.915, 9.028, 12.423], [5.506, 0.299, 10.639], [8.848, 4.873, 11.764], [8.358, 6.497, 8.151], [2.234, 9.838, 11.936], [5.649, 7.151, 14.535], [1.802, 3.504, 11.641], [4.256, 7.725, 7.698], [8.756, 6.565, 9.683], [9.733, 7.07, 11.946], [6.817, 6.023, 8.075], [6.255, 8.851, 12.314], [6.474, 6.094, 11.673], [4.162, 7.172, 12.324], [5.767, 9.792, 9.381], [9.848, 2.943, 7.874], [9.446, 10.3, 8.112], [3.307, 9.622, 13.162], [4.066, 5.213, 5.695], [0.947, 2.138, 11.282], [5.896, 3.523, 7.727], [5.955, 1.586, 5.802], [10.474, 4.151, 5.584], [6.244, 3.152, 6.181], [1.408, 8.662, 7.935], [2.59, 8.597, 5.694], [10.284, 9.016, 5.972], [8.441, 7.936, 7.471], [7.284, 4.658, 11.468], [8.369, 1.438, 10.008], [6.064, 0.06, 6.415], [7.864, 3.404, 5.995], [1.165, 8.214, 6.402], [2.559, 4.74, 5.247], [1.379, 4.453, 7.751], [7.357, 9.57, 9.306], [1.842, 0.904, 11.799], [1.242, 4.994, 6.199], [0.971, 6.608, 6.23], [2.614, 6.751, 9.36], [8.31, 1.898, 11.59], [8.703, 10.415, 9.545], [5.314, 8.272, 10.02], [7.095, 4.2, 9.924], [9.262, 3.897, 6.659], [3.867, 6.323, 8.488], [2.578, 9.292, 10.41], [5.434, 0.229, 7.915], [4.122, 8.143, 6.1], [0.513, 7.766, 10.09], [6.134, 4.733, 8.789], [9.126, 5.378, 7.301], [7.634, 10.082, 6.258], [3.843, 5.244, 7.294], [6.777, 10.259, 16.563], [5.893, 7.677, 22.635], [5.892, 10.4, 22.441], [0.777, 2.424, 18.79], [9.393, 7.676, 22.633], [7.645, 5.19, 24.396], [0.744, 7.634, 19.221], [7.411, 5.667, 16.13], [9.395, 10.4, 22.442], [0.642, 2.75, 24.446], [9.393, 3.897, 24.023], [7.377, 7.718, 18.973], [10.873, 5.36, 16.865], [4.142, 5.191, 24.396], [9.391, 2.426, 22.633], [9.375, 5.308, 20.246], [4.142, 7.999, 24.448], [7.642, 2.749, 24.452], [9.342, 10.482, 20.29], [2.476, 0.593, 18.583], [7.563, 1.104, 20.82], [9.394, 9.146, 24.025], [0.643, 7.999, 24.448], [0.644, 10.441, 24.399], [7.655, 0.596, 12.33], [3.99, 2.116, 18.898], [6.109, 6.083, 18.626], [0.372, 9.213, 20.473], [7.606, 6.405, 20.742], [9.292, 1.482, 18.89], [0.494, 6.377, 20.796], [0.642, 5.191, 24.396], [2.394, 3.896, 24.023], [5.972, 10.176, 20.358], [4.334, 2.541, 17.095], [7.145, 3.606, 17.601], [7.643, 10.439, 24.398], [10.345, 4.241, 18.724], [6.248, 8.193, 17.134], [9.395, 5.15, 22.439], [5.52, 3.137, 19.781], [2.394, 10.399, 22.441], [5.894, 5.151, 22.44], [5.894, 2.426, 22.636], [9.482, 4.034, 15.911], [5.894, 3.897, 24.023], [7.642, 6.562, 22.923], [10.656, 9.874, 15.333], [5.455, 8.5, 19.553], [9.299, 6.783, 18.786], [2.394, 2.425, 22.634], [0.409, 9.091, 17.728], [4.143, 2.75, 24.449], [4.143, 1.31, 22.924], [5.972, 5.028, 20.346], [7.644, 7.998, 24.45], [2.392, 5.15, 22.44], [2.393, 9.146, 24.024], [6.186, 0.663, 18.524], [7.766, 1.489, 16.122], [0.642, 6.561, 22.922], [5.894, 9.147, 24.025], [0.642, 1.311, 22.923], [2.392, 7.677, 22.632], [4.143, 10.44, 24.4], [2.632, 8.438, 19.547], [4.306, 6.081, 20.626], [2.226, 10.206, 20.361], [0.687, 1.194, 20.679], [7.642, 1.311, 22.925], [4.142, 6.562, 22.922], [7.436, 2.367, 19.124], [3.053, 0.991, 14.965], [7.927, 3.876, 20.311], [7.274, 3.087, 12.053], [3.563, 4.253, 13.915], [4.359, 6.007, 16.567], [1.206, 2.229, 16.938], [3.938, 6.937, 18.718], [1.926, 4.345, 13.257], [7.81, 9.129, 20.381], [5.975, 6.641, 16.144], [5.21, 10.129, 15.402], [2.82, 3.029, 15.766], [2.879, 8.485, 15.781], [1.857, 5.051, 15.767], [2.013, 10.193, 16.476], [2.486, 3.221, 19.369], [9.643, 8.826, 16.288], [7.828, 3.348, 15.947], [6.823, 3.676, 14.637], [10.057, 7.098, 16.042], [1.73, 6.331, 18.119], [4.142, 0.687, 20.663], [3.334, 7.017, 14.332], [8.091, 9.19, 15.411], [1.018, 3.203, 14.182], [8.404, 9.315, 17.852]]}, "notes_on_the_results": {"known_limit": "Where our DFT code holds a lanthanide's 4f shell in the core, it uses pslibrary's PAW files with an added f projector. That projector was set by agreement with VASP, so a repeat in VASP isn't wholly independent. "}, "run_times": ["melt and quench of 2 cells with the learned potential PET-MAD, 64 runs (170 atoms): 2,460 to 6,256 s each on 4 vCPUs (AMD EPYC, Intel Xeon).", "r²SCAN relaxation in our DFT code, 127 runs (170 atoms): 142 to 1,276 s each on 16 vCPUs (AMD EPYC, Intel Xeon).", "HSE06 single point in our DFT code, 4 runs (170 atoms): 620 to 1,234 s each on 16 vCPUs (AMD EPYC, Intel Xeon)."]}